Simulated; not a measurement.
{"reaction": "[Ca(NH₂OH)(H₂O)₇]²⁺ ⇌ [Ca(NH₂OH)(OH)(H₂O)₆]⁺ + H⁺", "what": "Loss of a proton from Ca(II) with 1 × hydroxylamine, at a net charge of +2", "ligand": {"name": "hydroxylamine", "as_a_neutral_molecule": "NH₂OH", "SMILES_without_its_movable_protons,_and_with_its_donors_numbered": "[NH2:1][O-:2]"}, "about": "An equilibrium in water at 25 °C and infinite dilution, of the sort that decides what wet etches, cleans and polishes dissolve and keep in solution. A complex here has one central atom, and is given in its lowest form found, with whatever number of bound waters that has. Ions and ligands are crossed to fill series, so many of these species would really precipitate, polymerise or react further, or form too slowly to be seen, and none of that is considered.", "series": ["Loss of a proton from M(II) with 1 × hydroxylamine, at a net charge of +2", "Loss of a proton from Ca(II) with 1 × L, at a net charge of +2", "Loss of a proton from Ca(II) with n × hydroxylamine, at a net charge of +2", "Loss of a proton from Ca(II) with 1 × hydroxylamine, at a net charge of q"], "method": {"solvent": "There are two models of the water, both inside a continuum. The fuller one gives each solute 12 explicit outer waters, beyond any that are bound to its centre. The other has no outer waters. The continuum has no hydrogen bonds, and hydrates small or highly charged ions too weakly, so without outer waters a reaction that neutralises charge is often too favourable by many powers of ten.", "structures": "The learned potential OrbMol-v2, with a cheap continuum and corrections from DFT, searched the number of bound waters, the donors, the protons' places, the shape and the conformation. The lowest forms were then relaxed in B3LYP-D4 by PySCF, in C-PCM water with SMD's radii, with def2-SVP on H to F, def2-TZVP on heavier atoms (less the main groups' f functions), and diffuse functions on N, chalcogens and halogens. They were ranked by their free energy in ωB97M-V, the main method, less 8 kJ/mol for each bound water, which is our estimate of its gain from outer waters. The lowest was given outer waters, as were any close second and any likely form with one or two more bound waters, which may last only among outer ones. The lowest of those was then taken, by that method and the potential's vibrations, or by DFT's own where those were in doubt. It's used in every method. The model with no outer waters uses the form from which that cluster was begun, which needn't be its own lowest. Except under its clusters, a species is described below as it is with no outer waters.", "outer_waters": "The learned potential searched about 250 arrangements of the outer waters on that form, and B3LYP-D4 relaxed the whole of the likeliest cluster in which the solute keeps its protons and ligands. Its vibrations are from one-sided differences of DFT's forces, less the potential's estimate of their anharmonic error. A solute X has the chemical potential of X(H₂O)₁₂, less that of (H₂O)₁₂ at a twelfth of the liquid's concentration. One minimum so stands for the liquid's many arrangements. Bound waters may come off as it relaxes, which leaves more than 12 outer ones, and those further ones are subtracted at water's own chemical potential. The solute's conformation isn't searched again among the waters, so it may keep an inner hydrogen bond that they would really open. A free ligand, or an ion with only water's ligands, usually has the mean of two or three independent searches. Any CCSD(T) value with outer waters is ωB97M-V's, plus what CCSD(T) changes in the reaction without them, in which each proton is for this counted as H₃O⁺ less H₂O. There is none if a species has another form among the waters.", "free_energies": "All methods share the terms for nuclear motion: a rigid rotor with B3LYP-D4's unscaled harmonic vibrations, from differences of its forces, with Grimme's free-rotor entropy for modes under about 100 cm⁻¹. Small imaginary wavenumbers, which waters' nearly free turns often give, count as real. The terms include the spin's multiplicity and the symmetry number, which for a complex and its clusters is that of its donors on the nearest ideal polyhedron, halved if it's chiral and its ligand isn't. A linear complex has the whole molecule's, if that is larger. Other forms, conformers and orbital degeneracy aren't counted. Solutes are at 1 mol/L, and water is the pure liquid.", "energies": "Final energies are single points by PySCF, in the def2-TZVPD basis with density fitting, in SMD's continuum of water at 25 °C, with SMD18's radii for Br and I and at least 2 Å for each metal. Elements past Kr have def2's scalar-relativistic core potentials, and there is no other relativity, no spin–orbit coupling and no counterpoise correction. The second continuum is C-PCM, with 1.2 times the van der Waals radii (1.32 Å for H, and at least 2.4 Å for metals) and no surface tensions. The values in a vacuum are on the same structures. There most ions with two or more negative charges don't bind their last electrons, which only the basis holds in.", "water": "With outer waters, a water molecule's chemical potential is the step from (H₂O)₁₂ to (H₂O)₁₃, by the means of about 16 searches of each. Without them, it's that of one molecule in the continuum, at 55.34 mol/L.", "protons": "With outer waters, the proton's chemical potential is calculated, as the step from (H₂O)₁₂ to H⁺(H₂O)₁₂. Without them it isn't calculated: its hydration free energy is −1112.5 kJ/mol, which Tissandier and colleagues derived from measurements (as given by Kelly, Cramer and Truhlar, J. Phys. Chem. B 111, 408).", "properties": "Charges, spins and Wiberg's bond orders are of ωB97M-V's orbitals in SMD, in intrinsic atomic orbitals that are built on the free atoms' Hartree–Fock orbitals. The frontier levels are that calculation's too, where the lowest empty one is often a diffuse state, and the dipole is about the centre of mass.", "tests": "Of 464 species that were searched again with twice the starts, 13 came out over 14 kJ/mol lower with outer waters, which is 2.5 powers of ten in a constant, and 13 as much higher. The largest fall was 25 kJ/mol. Of 925 searches of outer waters on ions that had several, 1 ended over 25 kJ/mol above their middle one, or the lower of two. Such a stray is left out, but wouldn't be noticed in a complex with a ligand, which nearly always has only one. In 189 reactions with no outer waters, ωB97M-V/def2-QZVPPD was 2.9 kJ/mol from the main method on average (4.2% of their free energies' mean size). In 189 reactions with no outer waters, ωB97M-V by Psi4 was 0.9 kJ/mol from the main method on average (1.3% of their free energies' mean size).", "runs": "The runs below include those on rival forms, whose warnings needn't apply to the forms that are used."}, "results": [{"model": "with 12 outer waters", "equation": "[Ca(NH₂OH)(H₂O)₇]²⁺ ⇌ [Ca(NH₂OH)(OH)(H₂O)₆]⁺ + H⁺", "known_error": "Against 183 pKa values of complexes and oxoacids that were measured, or follow from measured constants, ωB97M-V's values with 12 outer waters were 1.6 powers of ten off on average (26% of their mean size), with a mean error of −0.3. The other methods' average misses were: PBE0-D3(BJ) 2.2, r²SCAN-D4 2.6, CCSD(T) 2.1 (on 81). Between like-charged cases that differ only in the ion or the ligand, the 1548 changes were off by 55% of their measured mean size, and 90% of the 1221 of a power of ten or more had the right sign. Within one oxidation state, the 563 changes were off by 80% of their measured mean size, and 85% of the 362 of a power of ten or more had the right sign. The check of ωB97M-V, whose marks were 2 powers of ten, 50% and 85%, was missed. For the 27 with this case's charges, the mean error was −0.4, with a standard deviation of 1.6. For the 6 with this ion, the mean error was −1.4, with a standard deviation of 2.6. Too few have this ligand to give an error for those.", "scatter": "Independent searches of one solute's outer waters scatter by about 6 kJ/mol, which here is a standard deviation of about 1.4 in the value.", "pKa": {"ωB97M-V": 10.8, "PBE0-D3(BJ)": 9.5, "r²SCAN-D4": 9.3}, "agreement": "The 3 methods agree in sign, and span 1.5, or 14% of ωB97M-V's value. They share the structures and the model of the water, whose errors aren't in that spread."}, {"model": "with no outer waters", "equation": "[Ca(NH₂OH)(H₂O)₇]²⁺ ⇌ [Ca(NH₂OH)(OH)(H₂O)₆]⁺ + H⁺", "known_error": "Against 184 pKa values of complexes and oxoacids that were measured, or follow from measured constants, ωB97M-V's values with no outer waters were 3.7 powers of ten off on average (61% of their mean size), with a mean error of −1.6. The other methods' average misses were: PBE0-D3(BJ) 3.7, r²SCAN-D4 3.6, LC-ωPBE-D3(BJ) 3.8, CCSD(T) 4.3 (on 98). Between like-charged cases that differ only in the ion or the ligand, the 1583 changes were off by 91% of their measured mean size, and 87% of the 1256 of a power of ten or more had the right sign. Within one oxidation state, the 564 changes were off by 118% of their measured mean size, and 85% of the 363 of a power of ten or more had the right sign. The check of ωB97M-V, whose marks were 2 powers of ten, 50% and 85%, was missed. For the 27 with this case's charges, the mean error was −3.1, with a standard deviation of 2.6. For the 6 with this ion, the mean error was −0.5, with a standard deviation of 2.7. Too few have this ligand to give an error for those.", "pKa": {"ωB97M-V": 9.8, "PBE0-D3(BJ)": 12.6, "r²SCAN-D4": 11.1, "LC-ωPBE-D3(BJ)": 12.9}, "agreement": "The 4 methods agree in sign, and span 3.1, or 32% of ωB97M-V's value. They share the structures and the model of the water, whose errors aren't in that spread.", "in_another_continuum": {"ωB97M-V in C-PCM": 9.3}}], "free_energy's_parts_kJ_per_mol": {"ωB97M-V energy in a vacuum": 764.8, "ωB97M-V SMD solvation": 458.2, "the protons' cited hydration": -1112.5, "B3LYP-D4 nuclear motion, with spin and symmetry": -54.5, "total with no outer waters": 56.0, "ωB97M-V change to the model with outer waters": 5.7, "total with 12 outer waters": 61.7}, "species": [{"species": "[Ca(NH₂OH)(H₂O)₇]²⁺", "spin": "singlet", "coordination_number": 8, "shape": "square antiprismatic", "bonds_to_the_centre": [{"donor": "O on N of NH₂OH", "B3LYP-D4_lengths_Å": [2.425], "ωB97M-V_bond_orders": [0.06]}, {"donor": "H₂O", "B3LYP-D4_lengths_Å": [2.442, 2.449, 2.468, 2.469, 2.479, 2.503, 2.587], "ωB97M-V_bond_orders": [0.06, 0.06, 0.06, 0.05, 0.05, 0.05, 0.04]}], "ωB97M-V_charges_e": {"Ca": 1.76, "NH₂OH": 0.08, "H₂O, on average": 0.02}, "the_ligands'_movable_protons_are_on": {"amine N": 1}, "most_positive_proton": {"on": "O", "ωB97M-V_charge_e": 0.426, "B3LYP-D4_bond_length_Å": 0.97}, "ωB97M-V_levels_eV": {"highest filled": -10.281, "lowest empty": 0.331}, "ωB97M-V_dipole_D": 5.2, "ωB97M-V_SMD_solvation_energy_kJ_per_mol": -828.2, "B3LYP-D4_zero_point_energy_kJ_per_mol": 549.6, "symmetry_number": 1, "searched": {"relaxations by the learned potential": 528, "constitutions ranked by DFT": 72, "forms that DFT began to relax": 15}, "other_forms": [{"form": "[Ca(NH₂OH)(H₂O)₈]²⁺", "spin": "singlet", "shape": "tricapped trigonal prismatic", "donors": {"amine N of NH₂OH": 1, "H₂O": 8}, "the_ligands'_movable_protons_are_on": {"O on N": 1}, "free_energy_above_it_with_no_outer_waters_kJ_per_mol": {"ωB97M-V": 10.6, "PBE0-D3(BJ)": 18.7, "r²SCAN-D4": 16.0, "LC-ωPBE-D3(BJ)": 19.2}}, {"form": "[Ca(NH₂OH)(H₂O)₆]²⁺", "spin": "singlet", "shape": "capped trigonal prismatic", "donors": {"O on N of NH₂OH": 1, "H₂O": 6}, "the_ligands'_movable_protons_are_on": {"amine N": 1}, "free_energy_above_it_with_no_outer_waters_kJ_per_mol": {"ωB97M-V": -3.7, "PBE0-D3(BJ)": -5.6, "r²SCAN-D4": -0.5, "LC-ωPBE-D3(BJ)": -7.9}}], "B3LYP-D4_harmonic_wavenumbers_cm⁻¹": "61i 26 37 60 69 79 88 98 102 106 112 114 123 126 132 139 144 148 151 157 167 177 195 199 207 214 222 230 234 238 259 261 270 284 294 317 337 366 367 378 392 395 418 459 773 1050 1194 1203 1522 1565 1570 1574 1574 1576 1576 1577 1581 1609 3268 3368 3397 3444 3763 3768 3768 3769 3771 3773 3820 3840 3845 3845 3847 3848 3853", "B3LYP-D4_atoms_Å": "Ca 0.000 0.000 0.000; N -0.888 -2.346 2.110; O -0.411 -2.248 0.812; H -1.913 -2.226 2.146; H -0.668 -3.262 2.528; O -0.034 2.433 0.474; O -0.004 -1.525 -1.942; O 1.805 1.031 -1.282; O 0.570 0.089 2.435; O 2.092 -1.445 0.475; O -2.145 0.279 1.189; O -1.540 0.904 -1.675; H 0.516 -1.306 -2.731; H -1.727 1.853 -1.741; H -0.586 2.759 1.201; H 1.492 -0.059 2.698; H 2.442 0.482 -1.764; H -2.866 0.755 0.750; H 2.559 -1.839 -0.277; H 1.360 -2.074 0.694; H -2.180 0.565 2.115; H -0.467 -1.605 2.703; H 0.166 -2.466 -1.781; H -1.567 0.572 -2.585; H 0.799 2.923 0.552; H 0.265 0.831 2.980; H 1.649 1.799 -1.853", "forms_compared_with_outer_waters": {"about": "Each is from its own search, and as DFT left it. Their free energies are by ωB97M-V and the learned potential's vibrations, and are unsure by about 10 kJ/mol. ", "forms": [{"form": "[Ca(NH₂OH)(H₂O)₇]²⁺", "spin": "singlet", "shape": "square antiprismatic", "donors": {"O on N of NH₂OH": 1, "H₂O": 7}, "the_ligands'_movable_protons_are_on": {"amine N": 1}, "free_energy_kJ_per_mol": 0}, {"form": "[Ca(NH₂OH)(H₂O)₇]²⁺", "spin": "singlet", "shape": "square antiprismatic", "donors": {"amine N of NH₂OH": 1, "H₂O": 7}, "the_ligands'_movable_protons_are_on": {"O on N": 1}, "free_energy_kJ_per_mol": 27}]}, "its_clusters_with_outer_waters": [{"hydrogen_bonds_given_to_the_outer_waters": 13, "hydrogen_bonds_taken_from_them": 7, "ωB97M-V_charge_on_them_e": 0.26, "B3LYP-D4_bonds_to_the_centre_Å": {"O on N of NH₂OH": [2.418], "H₂O": [2.463, 2.502, 2.51, 2.521, 2.541, 2.555, 2.612]}, "ωB97M-V_chemical_potential_less_that_with_no_outer_waters_kJ_per_mol": -7.5}], "the_first_cluster's_B3LYP-D4_atoms_Å": "Ca 0.000 0.000 0.000; N -1.349 -2.299 1.915; O -0.704 -2.209 0.686; H -2.372 -2.150 1.790; H -1.204 -3.224 2.346; O -0.146 2.428 0.738; O 0.377 -1.438 -2.078; O 1.482 1.442 -1.338; O 0.380 -0.100 2.480; O 2.312 -0.970 0.262; O -2.289 0.524 1.144; O -1.738 0.546 -1.715; H 1.318 -1.701 -2.181; H -2.076 1.455 -1.549; H -0.288 2.539 1.708; H 1.332 -0.200 2.706; H 2.067 1.077 -2.029; H -2.628 1.330 0.726; H 2.769 -1.046 -0.605; H 2.184 -1.912 0.536; H -2.984 -0.162 0.982; H -0.958 -1.576 2.550; H -0.153 -2.267 -2.048; H -1.354 0.580 -2.613; H 0.666 2.917 0.536; H 0.108 0.728 2.932; H 0.979 2.133 -1.830; O -0.004 3.084 -3.033; H -0.169 2.261 -3.533; H -0.808 3.217 -2.488; O -2.857 1.070 3.807; H -3.698 1.551 3.836; H -2.729 0.831 2.858; O -2.052 3.185 -1.078; H -1.443 3.073 -0.309; H -2.755 3.788 -0.797; O -0.100 0.332 -4.070; H 0.070 -0.431 -3.456; H -0.505 -0.047 -4.864; O 2.671 0.665 -3.842; H 3.158 1.256 -4.435; H 1.742 0.644 -4.163; O 3.141 -1.524 -2.317; H 3.774 -2.191 -2.621; H 3.156 -0.792 -2.978; O -0.513 2.363 3.446; H -0.132 2.894 4.160; H -1.404 2.058 3.751; O -3.902 -1.622 0.834; H -3.880 -1.691 -0.160; H -4.835 -1.605 1.095; O -3.490 -1.638 -1.822; H -2.838 -2.373 -1.848; H -2.931 -0.827 -1.825; O -1.410 -3.447 -1.517; H -1.227 -3.138 -0.583; H -1.301 -4.409 -1.523; O 3.152 -0.128 2.714; H 3.607 -0.860 3.158; H 3.072 -0.409 1.772; O 1.604 -3.538 0.858; H 0.695 -3.128 0.818; H 1.726 -3.804 1.781"}, {"species": "[Ca(NH₂OH)(OH)(H₂O)₆]⁺", "spin": "singlet", "coordination_number": 8, "shape": "dodecahedral", "bonds_to_the_centre": [{"donor": "amine N of NH₂OH", "B3LYP-D4_lengths_Å": [2.65], "ωB97M-V_bond_orders": [0.06]}, {"donor": "OH", "B3LYP-D4_lengths_Å": [2.33], "ωB97M-V_bond_orders": [0.08]}, {"donor": "H₂O", "B3LYP-D4_lengths_Å": [2.462, 2.463, 2.483, 2.517, 2.536, 2.582], "ωB97M-V_bond_orders": [0.06, 0.06, 0.05, 0.05, 0.05, 0.05]}], "ωB97M-V_charges_e": {"Ca": 1.75, "NH₂OH": -0.12, "H₂O, on average": 0.02, "OH": -0.77}, "the_ligands'_movable_protons_are_on": {"O on N": 1}, "most_positive_proton": {"on": "O", "ωB97M-V_charge_e": 0.423, "B3LYP-D4_bond_length_Å": 0.969}, "ωB97M-V_levels_eV": {"highest filled": -9.469, "lowest empty": 0.417}, "ωB97M-V_dipole_D": 13.49, "ωB97M-V_SMD_solvation_energy_kJ_per_mol": -370.0, "B3LYP-D4_zero_point_energy_kJ_per_mol": 512.2, "symmetry_number": 0.5, "searched": {"relaxations by the learned potential": 176, "constitutions ranked by DFT": 31, "forms that DFT began to relax": 9}, "other_forms": [{"form": "[Ca(NH₂OH)(OH)(H₂O)₄]⁺", "spin": "singlet", "shape": "octahedral", "donors": {"amine N of NH₂OH": 1, "H₂O": 4, "OH": 1}, "the_ligands'_movable_protons_are_on": {"O on N": 1}, "free_energy_above_it_with_no_outer_waters_kJ_per_mol": {"ωB97M-V": -8.2, "PBE0-D3(BJ)": -14.5, "r²SCAN-D4": -1.4, "LC-ωPBE-D3(BJ)": -18.6}}, {"form": "[Ca(NH₂O)(H₂O)₆]⁺", "spin": "singlet", "shape": "capped trigonal prismatic", "donors": {"O on N of NH₂O": 1, "H₂O": 6}, "free_energy_above_it_with_no_outer_waters_kJ_per_mol": {"ωB97M-V": 5.0, "PBE0-D3(BJ)": -7.0, "r²SCAN-D4": -0.1, "LC-ωPBE-D3(BJ)": -3.0}}], "B3LYP-D4_harmonic_wavenumbers_cm⁻¹": "74i 18 47 62 69 84 88 91 104 112 117 124 129 131 142 149 154 160 169 175 187 192 201 210 217 221 237 245 253 256 267 279 291 326 339 359 370 375 387 414 420 448 461 574 962 1094 1167 1300 1565 1566 1578 1582 1587 1588 1592 1660 2297 3442 3522 3649 3765 3771 3772 3772 3773 3821 3827 3845 3850 3850 3851 3852", "B3LYP-D4_atoms_Å": "Ca 0.000 0.000 0.000; N -2.626 0.337 0.124; O -3.134 -0.924 -0.336; H -2.990 0.450 1.075; H -3.090 1.062 -0.433; O 2.009 1.375 0.710; O -1.019 -1.352 -1.601; O 1.704 -1.626 0.721; O -0.469 2.133 -1.137; O -0.413 1.141 2.166; O 1.603 0.073 -1.939; O -1.069 -1.846 1.454; H -2.338 -1.241 -0.936; H 1.869 2.322 0.864; H 2.806 1.334 0.159; H -0.773 -2.279 -1.719; H 2.564 -1.708 0.282; H 1.413 -2.536 0.889; H 0.268 2.694 -1.424; H -1.144 2.750 -0.815; H 0.318 1.300 2.782; H -1.165 0.894 2.726; H 2.568 0.044 -1.845; H 1.390 -0.634 -2.568; H -1.172 -1.674 2.403; H -1.979 -1.866 1.101", "forms_compared_with_outer_waters": {"about": "Each is from its own search, and as DFT left it. Their free energies are by ωB97M-V and the learned potential's vibrations, and are unsure by about 10 kJ/mol. ", "forms": [{"form": "[Ca(NH₂OH)(OH)(H₂O)₆]⁺", "spin": "singlet", "shape": "dodecahedral", "donors": {"amine N of NH₂OH": 1, "H₂O": 6, "OH": 1}, "the_ligands'_movable_protons_are_on": {"O on N": 1}, "free_energy_kJ_per_mol": 0}, {"form": "[Ca(NH₂OH)(OH)(H₂O)₄]⁺", "spin": "singlet", "shape": "octahedral", "donors": {"amine N of NH₂OH": 1, "H₂O": 4, "OH": 1}, "the_ligands'_movable_protons_are_on": {"O on N": 1}, "free_energy_kJ_per_mol": 0}]}, "its_clusters_with_outer_waters": [{"hydrogen_bonds_given_to_the_outer_waters": 10, "hydrogen_bonds_taken_from_them": 5, "ωB97M-V_charge_on_them_e": 0.19, "B3LYP-D4_bonds_to_the_centre_Å": {"amine N of NH₂OH": [2.671], "OH": [2.369], "H₂O": [2.436, 2.442, 2.522, 2.562, 2.606, 2.642]}, "ωB97M-V_chemical_potential_less_that_with_no_outer_waters_kJ_per_mol": -8.8}], "the_first_cluster's_B3LYP-D4_atoms_Å": "Ca 0.000 0.000 0.000; N -2.564 0.328 0.671; O -3.252 -0.837 0.193; H -2.699 0.330 1.686; H -3.082 1.138 0.317; O 2.174 1.471 0.300; O -1.388 -1.224 -1.479; O 1.908 -1.534 0.608; O -0.610 2.147 -0.976; O -0.099 1.087 2.184; O 1.419 -0.088 -2.131; O -0.865 -2.064 1.334; H -2.611 -1.138 -0.549; H 2.399 1.586 1.251; H 2.100 2.365 -0.068; H -1.107 -2.133 -1.653; H 2.734 -1.301 0.130; H 1.680 -2.452 0.346; H 0.089 2.474 -1.586; H -1.436 2.145 -1.518; H 0.736 1.290 2.651; H -0.733 0.774 2.869; H 2.350 -0.326 -1.965; H 1.121 -0.655 -2.889; H -0.674 -2.142 2.300; H -1.834 -2.023 1.246; O 4.455 -2.884 4.161; H 5.253 -2.782 3.619; H 4.250 -3.832 4.113; O 0.487 -1.602 -4.198; H -0.393 -1.163 -4.210; H 0.334 -2.452 -3.722; O 2.532 1.366 3.021; H 2.610 0.406 3.255; H 3.019 1.866 3.692; O 3.905 -0.294 -0.819; H 3.505 0.508 -0.404; H 4.866 -0.204 -0.741; O -1.966 -0.288 -3.746; H -2.712 -0.793 -4.102; H -1.765 -0.699 -2.802; O -1.894 -0.002 3.972; H -1.322 -0.788 4.131; H -1.983 0.431 4.834; O 2.354 -1.317 3.295; H 2.247 -1.459 2.321; H 3.111 -1.884 3.575; O -0.139 -2.110 3.974; H 0.815 -1.861 3.842; H -0.142 -2.930 4.489; O 0.580 -3.869 -0.072; H -0.086 -3.356 0.452; H 0.691 -4.714 0.390; O 0.164 -3.986 -2.796; H 0.284 -3.968 -1.816; H -0.694 -4.413 -2.939; O -2.855 1.992 -2.554; H -2.930 2.717 -3.192; H -2.581 1.200 -3.086; O 1.543 2.592 -2.678; H 1.310 2.785 -3.598; H 1.558 1.605 -2.614"}], "run_times": ["a search by a learned potential (OrbMol-v2, with a cheap continuum), with single points by B3LYP-D4 in C-PCM water in PySCF, 2 runs (3 to 30 atoms): 18 to 676 s each on 8 vCPUs (AMD EPYC).", "relaxation of the likeliest forms by B3LYP-D4 in C-PCM water, in PySCF, 5 runs (26 to 30 atoms): 222 to 1,298 s each on 8 vCPUs (AMD EPYC, Intel Xeon).", "a search by a learned potential (OrbMol-v2, with a cheap continuum), with single points and forces by B3LYP-D4 in C-PCM water in PySCF, 3 runs (29 to 30 atoms): 729 to 1,000 s each on 8 vCPUs (AMD EPYC, Intel Xeon).", "relaxation of the likeliest forms by B3LYP-D4 in C-PCM water, in PySCF (3 atoms): 17 s on 4 vCPUs (AMD EPYC).", "vibrations by B3LYP-D4 in C-PCM water, in PySCF (3 atoms): 5 s on 4 vCPUs (AMD EPYC).", "def2-TZVPD single points in PySCF, in four functionals in SMD water, and in ωB97M-V also in C-PCM and a vacuum, 11 runs (3 to 30 atoms): 11 to 1,321 s each on 4 vCPUs (AMD EPYC, Intel Xeon).", "vibrations by B3LYP-D4 in C-PCM water, in PySCF, 7 runs (20 to 30 atoms): 299 to 1,172 s each on 16 vCPUs (AMD EPYC, Intel Xeon).", "a search of outer waters by a learned potential (OrbMol-v2, with a cheap continuum), 4 runs (56 to 66 atoms): 768 to 1,287 s each on 32 vCPUs (AMD EPYC, Intel Xeon).", "relaxation with outer waters by B3LYP-D4 in C-PCM water, in PySCF, 3 runs (56 to 63 atoms): 617 to 1,630 s each on 16 vCPUs (AMD EPYC, Intel Xeon).", "def2-TZVPD single points in PySCF, in three functionals in SMD water, 3 runs (62 to 66 atoms): 1,041 to 1,166 s each on 32 vCPUs (AMD EPYC, Intel Xeon).", "relaxation with outer waters by B3LYP-D4 in C-PCM water, in PySCF (66 atoms): 1,659 s on 32 vCPUs (AMD EPYC).", "vibrations with outer waters by B3LYP-D4 in C-PCM water, in PySCF, 6 runs (62 to 63 atoms): 2,065 to 2,672 s each on 32 vCPUs (AMD EPYC, Intel Xeon).", "def2-TZVPD single points in PySCF, in three functionals in SMD water (56 atoms): 1,193 s on 16 vCPUs (AMD EPYC)."]}